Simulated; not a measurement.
{"formula": "Ca4MgPt", "space_group": "F-43m", "property": "relaxed structure and formation energy", "method": {"name": "r²SCAN", "program": "our DFT code", "known_error": "On alloys and other crystals with few anions or none in our tests, it missed measured formation enthalpies by 0.05 eV per atom and volumes by 1.5% on average. Its competing phases and elements may have used any of our builds. Put on one zero, their energies agreed within 0.13 meV per atom in nine of ten, but about one magnetic run in fifty ended in another state."}, "notes": ["A learned potential took the relaxation's first steps, and DFT finished it. No distortion of lower symmetry was looked for, except any that an order of spins or orbitals brings, so the crystal may be unstable against one.", "The values with spin–orbit coupling rest on a further run, with no atom moved. All the others leave it out. In our tests on six compounds, our DFT code and VASP differed by 0.01 eV per atom on average in the coupling's effect on the formation energy.", "The hull is built from a list of measured and predicted phases of these elements, in the same method. Most of those were relaxed by a learned potential and then loosely by DFT, which in a few left the potential's cell as it was.", "In our tests the cohesive energies of 22 transition metals missed by 0.4 eV per atom on average, and a compound carries its elements' errors in proportion.", "The states at the Fermi level are averaged over about 0.1 eV.", "A label such as Ca1 counts that element's sites, in the structure's order.", "The formation energy is relative to fcc Ca, hcp Mg and fcc Pt.", "Our list of phases has no other structure of this formula, so none was compared."], "structure": {"cell": {"a": 14.392}, "sites": [["Ca", "16e", 0.0928, 0.0928, 0.0928], ["Ca", "24f", 0.3037, 0, 0], ["Ca", "24g", 0.5583, 0.25, 0.25], ["Mg", "16e", 0.3273, 0.3273, 0.3273], ["Pt", "16e", 0.8887, 0.8887, 0.8887]], "relaxed_in": "r²SCAN", "before_relaxation": {"source": "a guess, made by putting other elements into another crystal's structure, and relaxing or resizing it with learned potentials", "space_group": "F-43m", "cell": {"a": 14.421}, "sites": [["Ca", "16e", 0.0932, 0.0932, 0.0932], ["Ca", "24f", 0.3025, 0, 0], ["Ca", "24g", 0.5588, 0.25, 0.25], ["Mg", "16e", 0.327, 0.327, 0.327], ["Pt", "16e", 0.8885, 0.8885, 0.8885]]}}, "values": {"formation_energy_eV_per_atom": -0.455, "energy_above_hull_meV_per_atom": 9, "cohesive_energy_eV_per_atom": 3.08, "band_gap_eV": 0.0, "states_at_fermi_level_per_eV_per_atom": 0.7, "unenhanced_sommerfeld_coefficient_mJ_per_K2_per_mol_of_atoms": 1.64, "density_g_per_cm3": 3.38, "volume_Å3_per_atom": 31.05, "magnetic_order": "none", "formation_energy_with_spin_orbit_eV_per_atom": -0.438, "band_gap_with_spin_orbit_eV": 0.0, "states_at_fermi_level_with_spin_orbit_per_eV_per_atom": 0.68, "dimensions_of_bonding": 3, "is_polar": false, "nearest_neighbours_Å": {"Ca–Pt": 2.92, "Mg–Mg": 3.14, "Ca–Mg": 3.53}, "neighbours": {"Ca1": "3 Pt at 2.96 Å, 3 Ca at 3.57 Å and 3 Mg at 3.75 Å", "Ca2": "2 Mg at 3.53 Å, 10 Ca (2 at 3.57, 4 at 3.77 and 4 at 4.00 Å) and 2 Pt at 3.58 Å", "Ca3": "2 Pt at 2.92 Å (150° apart), 2 Mg at 3.68 Å and 10 Ca (4 at 3.77, 2 at 3.87 and 4 at 3.90 Å)", "Mg": "3 Mg at 3.14 Å and 9 Ca (3 at 3.53, 3 at 3.68 and 3 at 3.75 Å) [icosahedron]", "Pt": "9 Ca (3 at 2.92, 3 at 2.96 and 3 at 3.58 Å)"}, "lowest_mixture_of_other_formulas": [{"formula": "Ca5Pt", "space_group": "Pnma", "share_of_atoms": 0.4, "formation_energy_eV_per_atom": -0.432, "structure_is_by_analogy": true}, {"formula": "Ca5Pt2", "space_group": "C2/c", "share_of_atoms": 0.35, "formation_energy_eV_per_atom": -0.738, "structure_is_from": "the Materials Project"}, {"formula": "CaMg2", "space_group": "P6_3/mmc", "share_of_atoms": 0.25, "formation_energy_eV_per_atom": -0.131, "structure_is_from": "the Materials Project"}], "energy_above_that_mixture_meV_per_atom": 9}, "notes_on_the_results": {"notes": ["The relaxed crystal is itself among the listed phases, one built by analogy with a form of Ca₄MgPd.", "No lower state came from starting with parallel or opposed spins. The first, coarse run had moments, which died in the relaxation."]}, "run_times": {"relaxation_and_ground_state": ["The learned potential PET-MAD, first guess at the structure, which DFT may not use (24 atoms): 14 s on 4 vCPUs (AMD EPYC).", "Our DFT code, r²SCAN single point, 2 runs (24 atoms): 32 s (4×4×4 k-mesh, light settings) and 55 s (16 k-points, spin-polarised) on 4 vCPUs (Intel Xeon).", "Our DFT code, r²SCAN single point, 8 runs: from 22 s (24 atoms, 5×5×5 k-mesh) to 4.0 min (48 atoms, 32 k-points, spin-polarised, light settings) on 16 vCPUs, summing to 11 min.", "Our DFT code, r²SCAN relaxation, 2 runs (24 atoms, 4×4×4 k-mesh, spin-polarised, 4 steps): 64 s to 2.0 min each on 16 vCPUs.", "Our DFT code, r²SCAN single point with band energies (24 atoms, 4×4×4 k-mesh, bands at 32 k-points): 36 s on 16 vCPUs (Intel Xeon).", "Our DFT code, r²SCAN single point with density of states (24 atoms, 3×3×3 k-mesh, 6×6×6 k-mesh for the density of states): 12 s on 16 vCPUs (AMD EPYC).", "Our DFT code, r²SCAN+SOC single point with density of states (24 atoms, 3×3×3 k-mesh, 6×6×6 k-mesh for the density of states): 25 s on 16 vCPUs (AMD EPYC).", "Together these used 4.2 vCPU-hours."]}}